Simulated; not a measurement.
{"formula": "Ca2ThSi8O20", "space_group": "I422", "property": "second-order optical susceptibility", "method": {"name": "the symmetry of the structure as r²SCAN relaxed it, within 0.03 Å", "program": "dft", "known_error": "It is exact for that structure, but the relaxation can lose a weak distortion, and can't find one that the starting structure's symmetry forbids."}, "notes": ["It is zero at low frequency, since the point group allows only d₁₄ = −d₂₅, which Kleinman's symmetry forbids there. At higher frequencies d₁₄ needn't be zero.", "The values leave out spin–orbit coupling.", "The remaining notes are on the crystal's structure and ground state.", "The gap in r²SCAN is typically 20 to 30% too narrow, by our tests."], "values": {"powder_d_pm_per_V": 0.0, "largest_d_with_pump_and_harmonic_polarised_alike_pm_per_V": 0.0}, "structure": {"cell": {"a": 7.478, "c": 15.041}, "sites": [["Ca", "4c", 0, 0.5, 0], ["Th", "2a", 0, 0, 0], ["Si", "16k", 0.1674, 0.2479, 0.6474], ["O", "8j", 0.2037, 0.7037, 0.25], ["O", "16k", 0.0485, 0.2463, 0.3733], ["O", "16k", 0.106, 0.2569, 0.9193]], "relaxed_in": "r²SCAN", "starting_structure": "a measured one from the Crystallography Open Database"}, "ground_state": {"method": "r²SCAN", "program": "dft", "energy_above_hull_meV_per_atom": 0, "magnetic_order": "none"}}